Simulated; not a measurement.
{"material": "amorphous Tm₀.₈Si₀.₂O₁.₃₇N₀.₁₅ on 4H-SiC", "family": "amorphous insulators on GaN and silicon carbide", "design": {"channel": "4H-SiC", "host": "Tm", "guest": "Si", "share": 0.2, "nitrogen": 0.1}, "what": "one periodic stack of amorphous Tm₀.₈Si₀.₂O₁.₃₇N₀.₁₅ and 4H-SiC(0001), with two interfaces", "formula": "Tm31C120H24N7O64Si128", "method": "Quenched from the melt with the learned potential PET-MAD, and partly relaxed in r²SCAN (our DFT code) with the channel's inner planes held. The barriers use this stack's line-up, HSE06 edges for the channel, and dielectric-dependent PBE0 edges for the vibrating glass. The channel is two mirrored halves, whose backs are capped with hydrogen and face each other across a gap.", "check_against_measurements": {"summary": "Barriers for holes were compared with 18 photoemission values from three groups, mostly of simple oxides on GaN. A change of insulator within one group's values was 0.63 eV off, against 1.03 eV for predicting no change, but among the metal oxides alone it was hardly better than predicting no change. Barriers for electrons failed the same check (1.6 eV off, no better than no change), and oxynitrides, the interface's own dipole and the other properties are unchecked.", "properties": {"barrier for holes": {"bar": "missed, with an error in a change of 0.63 eV, where 0.5 was allowed and predicting no change gives 1.03", "least_change_taken_as_resolved": "0.65 eV"}}, "failed": {"barrier for electrons": "an error in a change of 1.63 eV, against a bar of 0.50 and 1.60 for predicting no change"}}, "known_limit": "Against 12 measured cases on GaN and SiC, ten of this method's conduction edges were within about 0.8 eV, as often high as low. MgO's was about 3 eV too low, and that of an oxide of Al and Ti 1.5 eV too high. So a change in the barrier for electrons between insulators was no better than predicting none. Where our DFT code holds a lanthanide's 4f shell in the core, it uses pslibrary's PAW files with an added f projector. That projector was set by agreement with VASP, so a repeat in VASP isn't wholly independent.", "caveats": ["The learned potential treated Tm as Lu. DFT has Tm with its 4f shell in the core, so the edges leave out any 4f levels.", "By our own rule, a cell is partly crystallised if its cations' strongest Bragg peak is over half a perfect crystal's. Glassy ones have 0.15 to 0.4 of it, and some lie between.", "The hybrid's gaps of these glasses can miss those of real films by about 2 eV either way. Silica's is 9.9 eV against a measured 8.9 (Afanas'ev and Stesmans, 2000), and MgO's barriers on GaN are 2.3 eV for holes and 0.1 for electrons, against a measured 1.2 and 2.8 (Supardan and colleagues, 2019)."], "quench_ps": 13.8, "partly_crystallised": false, "strongest_bragg_peak_of_the_cations": 0.337, "barriers_ev": {"electrons": 0.115, "holes": 1.877}, "r2scan_gap_at_one_k_point_ev": 0.8, "largest_force_left_ev_angstrom": 0.049, "structure_from_learned_potential": {"lattice_angstrom": [[9.228, 5.328, 0.0], [-9.228, 5.328, 0.0], [0.0, 0.0, 45.323]], "sites_fractional": [["Si", 0.999, 0.495, 0.6069], ["Si", 0.1618, 0.8243, 0.6058], ["Si", 0.0076, 0.0013, 0.6051], ["Si", 0.1656, 0.3302, 0.6034], ["Si", 0.3356, 0.6646, 0.6048], ["Si", 0.3334, 0.1705, 0.6028], ["Si", 0.502, 0.503, 0.6055], ["Si", 0.6712, 0.8358, 0.6048], ["Si", 0.4897, 0.9937, 0.6067], ["Si", 0.6656, 0.3369, 0.6045], ["Si", 0.834, 0.6687, 0.6069], ["Si", 0.8278, 0.1626, 0.6041], ["C", 0.1665, 0.662, 0.5916], ["C", 0.3271, 0.9967, 0.5915], ["C", 0.167, 0.1666, 0.5893], ["C", 0.3338, 0.4989, 0.5908], ["C", 0.5013, 0.8335, 0.5915], ["C", 0.5013, 0.3365, 0.5903], ["C", 0.6687, 0.6679, 0.5915], ["C", 0.8373, 0.0006, 0.591], ["C", 0.6602, 0.1644, 0.5918], ["C", 0.835, 0.5018, 0.592], ["C", 0.9997, 0.8306, 0.5914], ["C", 0.997, 0.33, 0.591], ["Si", 0.1664, 0.6657, 0.5496], ["Si", 0.3319, 0.9989, 0.5495], ["Si", 0.1663, 0.1663, 0.5484], ["Si", 0.3336, 0.5, 0.5492], ["Si", 0.5002, 0.8335, 0.5495], ["Si", 0.5005, 0.3343, 0.5489], ["Si", 0.6672, 0.6668, 0.5495], ["Si", 0.8342, 0.0001, 0.5493], ["Si", 0.665, 0.1661, 0.5496], ["Si", 0.834, 0.5008, 0.5498], ["Si", 0.9998, 0.8325, 0.5496], ["Si", 0.9993, 0.333, 0.5493], ["C", 0.1667, 0.5, 0.5353], ["C", 0.3333, 0.8333, 0.5353], ["C", 0.1667, 1.0, 0.5353], ["C", 0.3333, 0.3333, 0.5353], ["C", 0.5, 0.6667, 0.5353], ["C", 0.5, 0.1667, 0.5353], ["C", 0.6667, 0.5, 0.5353], ["C", 0.8333, 0.8333, 0.5353], ["C", 0.6667, 1.0, 0.5353], ["C", 0.8333, 0.3333, 0.5353], ["C", 0.0, 0.6667, 0.5353], ["C", 0.0, 0.1667, 0.5353], ["Si", 0.1667, 0.5, 0.4935], ["Si", 0.3333, 0.8333, 0.4935], ["Si", 0.1667, 1.0, 0.4935], ["Si", 0.3333, 0.3333, 0.4935], ["Si", 0.5, 0.6667, 0.4935], ["Si", 0.5, 0.1667, 0.4935], ["Si", 0.6667, 0.5, 0.4935], ["Si", 0.8333, 0.8333, 0.4935], ["Si", 0.6667, 1.0, 0.4935], ["Si", 0.8333, 0.3333, 0.4935], ["Si", 0.0, 0.6667, 0.4935], ["Si", 0.0, 0.1667, 0.4935], ["C", 0.1667, 0.6667, 0.4796], ["C", 0.3333, 0.0, 0.4796], ["C", 0.1667, 0.1667, 0.4796], ["C", 0.3333, 0.5, 0.4796], ["C", 0.5, 0.8333, 0.4796], ["C", 0.5, 0.3333, 0.4796], ["C", 0.6667, 0.6667, 0.4796], ["C", 0.8333, 0.0, 0.4796], ["C", 0.6667, 0.1667, 0.4796], ["C", 0.8333, 0.5, 0.4796], ["C", 0.0, 0.8333, 0.4796], ["C", 0.0, 0.3333, 0.4796], ["Si", 0.1667, 0.6667, 0.438], ["Si", 0.3333, 0.0, 0.438], ["Si", 0.1667, 0.1667, 0.438], ["Si", 0.3333, 0.5, 0.438], ["Si", 0.5, 0.8333, 0.438], ["Si", 0.5, 0.3333, 0.438], ["Si", 0.6667, 0.6667, 0.438], ["Si", 0.8333, 0.0, 0.438], ["Si", 0.6667, 0.1667, 0.438], ["Si", 0.8333, 0.5, 0.438], ["Si", 0.0, 0.8333, 0.438], ["Si", 0.0, 0.3333, 0.438], ["C", 1.0, 0.5, 0.4242], ["C", 0.1667, 0.8333, 0.4242], ["C", 0.0, 0.0, 0.4242], ["C", 0.1667, 0.3333, 0.4242], ["C", 0.3333, 0.6667, 0.4242], ["C", 0.3333, 0.1667, 0.4242], ["C", 0.5, 0.5, 0.4242], ["C", 0.6667, 0.8333, 0.4242], ["C", 0.5, 1.0, 0.4242], ["C", 0.6667, 0.3333, 0.4242], ["C", 0.8333, 0.6667, 0.4242], ["C", 0.8333, 0.1667, 0.4242], ["Si", 1.0, 0.5, 0.3824], ["Si", 0.1667, 0.8333, 0.3824], ["Si", 0.0, 0.0, 0.3824], ["Si", 0.1667, 0.3333, 0.3824], ["Si", 0.3333, 0.6667, 0.3824], ["Si", 0.3333, 0.1667, 0.3824], ["Si", 0.5, 0.5, 0.3824], ["Si", 0.6667, 0.8333, 0.3824], ["Si", 0.5, 1.0, 0.3824], ["Si", 0.6667, 0.3333, 0.3824], ["Si", 0.8333, 0.6667, 0.3824], ["Si", 0.8333, 0.1667, 0.3824], ["C", 0.1667, 0.6667, 0.3685], ["C", 0.3333, 0.0, 0.3685], ["C", 0.1667, 0.1667, 0.3685], ["C", 0.3333, 0.5, 0.3685], ["C", 0.5, 0.8333, 0.3685], ["C", 0.5, 0.3333, 0.3685], ["C", 0.6667, 0.6667, 0.3685], ["C", 0.8333, 0.0, 0.3685], ["C", 0.6667, 0.1667, 0.3685], ["C", 0.8333, 0.5, 0.3685], ["C", 0.0, 0.8333, 0.3685], ["C", 0.0, 0.3333, 0.3685], ["H", 0.1667, 0.6667, 0.3449], ["H", 0.3333, 0.0, 0.3449], ["H", 0.1667, 0.1667, 0.3449], ["H", 0.3333, 0.5, 0.3449], ["H", 0.5, 0.8333, 0.3449], ["H", 0.5, 0.3333, 0.3449], ["H", 0.6667, 0.6667, 0.3449], ["H", 0.8333, 0.0, 0.3449], ["H", 0.6667, 0.1667, 0.3449], ["H", 0.8333, 0.5, 0.3449], ["H", 0.0, 0.8333, 0.3449], ["H", 0.0, 0.3333, 0.3449], ["Si", 0.9993, 0.509, 0.0009], ["Si", 0.1655, 0.8374, 0.0005], ["Si", 0.0005, 0.0044, 0.9972], ["Si", 0.1675, 0.3427, 0.999], ["Si", 0.333, 0.6698, 0.0021], ["Si", 0.3346, 0.1718, 0.0003], ["Si", 0.4985, 0.5011, 0.0002], ["Si", 0.6688, 0.8381, 0.0002], ["Si", 0.5003, 0.0055, 0.0001], ["Si", 0.6692, 0.3386, 0.0008], ["Si", 0.8277, 0.6679, 0.9993], ["Si", 0.8355, 0.1747, 0.9994], ["C", 0.1679, 0.6728, 0.0149], ["C", 0.3328, 0.0034, 0.014], ["C", 0.1662, 0.1708, 0.0129], ["C", 0.3347, 0.505, 0.0146], ["C", 0.5018, 0.8388, 0.0137], ["C", 0.5002, 0.336, 0.0145], ["C", 0.6647, 0.6698, 0.0142], ["C", 0.8355, 0.0056, 0.0131], ["C", 0.6671, 0.1694, 0.0141], ["C", 0.8322, 0.5058, 0.0147], ["C", 0.9975, 0.8359, 0.013], ["C", 0.9997, 0.34, 0.0142], ["Si", 0.1671, 0.6674, 0.0561], ["Si", 0.3332, 0.0008, 0.0556], ["Si", 0.1661, 0.167, 0.0547], ["Si", 0.3334, 0.5006, 0.0558], ["Si", 0.5002, 0.8339, 0.0556], ["Si", 0.4999, 0.3337, 0.0557], ["Si", 0.6665, 0.6671, 0.0555], ["Si", 0.8344, 0.0012, 0.0549], ["Si", 0.6669, 0.167, 0.0555], ["Si", 0.833, 0.5011, 0.0557], ["Si", 0.9993, 0.8339, 0.0549], ["Si", 0.9997, 0.3341, 0.0553], ["C", 0.1667, 0.5, 0.0693], ["C", 0.3333, 0.8333, 0.0693], ["C", 0.1667, 1.0, 0.0693], ["C", 0.3333, 0.3333, 0.0693], ["C", 0.5, 0.6667, 0.0693], ["C", 0.5, 0.1667, 0.0693], ["C", 0.6667, 0.5, 0.0693], ["C", 0.8333, 0.8333, 0.0693], ["C", 0.6667, 1.0, 0.0693], ["C", 0.8333, 0.3333, 0.0693], ["C", 0.0, 0.6667, 0.0693], ["C", 0.0, 0.1667, 0.0693], ["Si", 0.1667, 0.5, 0.1111], ["Si", 0.3333, 0.8333, 0.1111], ["Si", 0.1667, 1.0, 0.1111], ["Si", 0.3333, 0.3333, 0.1111], ["Si", 0.5, 0.6667, 0.1111], ["Si", 0.5, 0.1667, 0.1111], ["Si", 0.6667, 0.5, 0.1111], ["Si", 0.8333, 0.8333, 0.1111], ["Si", 0.6667, 1.0, 0.1111], ["Si", 0.8333, 0.3333, 0.1111], ["Si", 0.0, 0.6667, 0.1111], ["Si", 0.0, 0.1667, 0.1111], ["C", 0.1667, 0.6667, 0.125], ["C", 0.3333, 0.0, 0.125], ["C", 0.1667, 0.1667, 0.125], ["C", 0.3333, 0.5, 0.125], ["C", 0.5, 0.8333, 0.125], ["C", 0.5, 0.3333, 0.125], ["C", 0.6667, 0.6667, 0.125], ["C", 0.8333, 0.0, 0.125], ["C", 0.6667, 0.1667, 0.125], ["C", 0.8333, 0.5, 0.125], ["C", 0.0, 0.8333, 0.125], ["C", 0.0, 0.3333, 0.125], ["Si", 0.1667, 0.6667, 0.1667], ["Si", 0.3333, 0.0, 0.1667], ["Si", 0.1667, 0.1667, 0.1667], ["Si", 0.3333, 0.5, 0.1667], ["Si", 0.5, 0.8333, 0.1667], ["Si", 0.5, 0.3333, 0.1667], ["Si", 0.6667, 0.6667, 0.1667], ["Si", 0.8333, 0.0, 0.1667], ["Si", 0.6667, 0.1667, 0.1667], ["Si", 0.8333, 0.5, 0.1667], ["Si", 0.0, 0.8333, 0.1667], ["Si", 0.0, 0.3333, 0.1667], ["C", 1.0, 0.5, 0.1804], ["C", 0.1667, 0.8333, 0.1804], ["C", 0.0, 0.0, 0.1804], ["C", 0.1667, 0.3333, 0.1804], ["C", 0.3333, 0.6667, 0.1804], ["C", 0.3333, 0.1667, 0.1804], ["C", 0.5, 0.5, 0.1804], ["C", 0.6667, 0.8333, 0.1804], ["C", 0.5, 1.0, 0.1804], ["C", 0.6667, 0.3333, 0.1804], ["C", 0.8333, 0.6667, 0.1804], ["C", 0.8333, 0.1667, 0.1804], ["Si", 1.0, 0.5, 0.2222], ["Si", 0.1667, 0.8333, 0.2222], ["Si", 0.0, 0.0, 0.2222], ["Si", 0.1667, 0.3333, 0.2222], ["Si", 0.3333, 0.6667, 0.2222], ["Si", 0.3333, 0.1667, 0.2222], ["Si", 0.5, 0.5, 0.2222], ["Si", 0.6667, 0.8333, 0.2222], ["Si", 0.5, 1.0, 0.2222], ["Si", 0.6667, 0.3333, 0.2222], ["Si", 0.8333, 0.6667, 0.2222], ["Si", 0.8333, 0.1667, 0.2222], ["C", 0.1667, 0.6667, 0.2361], ["C", 0.3333, 0.0, 0.2361], ["C", 0.1667, 0.1667, 0.2361], ["C", 0.3333, 0.5, 0.2361], ["C", 0.5, 0.8333, 0.2361], ["C", 0.5, 0.3333, 0.2361], ["C", 0.6667, 0.6667, 0.2361], ["C", 0.8333, 0.0, 0.2361], ["C", 0.6667, 0.1667, 0.2361], ["C", 0.8333, 0.5, 0.2361], ["C", 0.0, 0.8333, 0.2361], ["C", 0.0, 0.3333, 0.2361], ["H", 0.1667, 0.6667, 0.2597], ["H", 0.3333, 0.0, 0.2597], ["H", 0.1667, 0.1667, 0.2597], ["H", 0.3333, 0.5, 0.2597], ["H", 0.5, 0.8333, 0.2597], ["H", 0.5, 0.3333, 0.2597], ["H", 0.6667, 0.6667, 0.2597], ["H", 0.8333, 0.0, 0.2597], ["H", 0.6667, 0.1667, 0.2597], ["H", 0.8333, 0.5, 0.2597], ["H", 0.0, 0.8333, 0.2597], ["H", 0.0, 0.3333, 0.2597], ["O", 0.3426, 0.8608, 0.7808], ["O", 0.8699, 0.3655, 0.9024], ["O", 0.012, 0.6112, 0.7056], ["Tm", 0.9886, 0.2749, 0.6702], ["O", 0.3524, 0.7168, 0.708], ["O", 0.684, 0.8433, 0.6411], ["O", 0.4679, 0.4865, 0.7217], ["N", 0.0008, 0.0024, 0.9588], ["N", 0.4668, 0.981, 0.6445], ["O", 0.1296, 0.6819, 0.8162], ["Tm", 0.9258, 0.2341, 0.8702], ["Tm", 0.9171, 0.4174, 0.7386], ["O", 0.1898, 0.4364, 0.691], ["O", 0.5013, 0.5059, 0.6415], ["Tm", 0.6775, 0.6689, 0.7304], ["O", 0.8608, 0.7719, 0.8332], ["Si", 0.706, 0.4235, 0.776], ["Tm", 0.8627, 0.8798, 0.6714], ["O", 0.3345, 0.186, 0.6388], ["O", 0.3414, 0.3101, 0.8322], ["O", 0.9066, 0.7803, 0.7132], ["O", 0.597, 0.939, 0.7543], ["Tm", 0.7852, 0.8861, 0.8625], ["O", 0.3594, 0.7382, 0.8682], ["Tm", 0.5185, 0.8227, 0.6701], ["Tm", 0.2815, 0.5144, 0.7309], ["O", 0.01, 0.2051, 0.9115], ["O", 0.7278, 0.0211, 0.8892], ["O", 0.3977, 0.5133, 0.8956], ["Tm", 0.5379, 0.8203, 0.7923], ["O", 0.0032, 0.5341, 0.9661], ["O", 0.9795, 0.0743, 0.8525], ["Tm", 0.1522, 0.4932, 0.8047], ["O", 0.432, 0.0094, 0.9073], ["O", 0.3432, 0.1744, 0.9639], ["Tm", 0.1791, 0.6371, 0.6708], ["O", 0.1257, 0.5091, 0.7589], ["O", 0.0812, 0.4416, 0.8512], ["O", 0.1413, 0.9267, 0.8057], ["Tm", 0.5209, 0.2039, 0.937], ["O", 0.1664, 0.3202, 0.6393], ["Si", 0.354, 0.64, 0.8962], ["O", 0.2091, 0.2739, 0.7489], ["Tm", 0.4356, 0.3626, 0.8738], ["O", 0.607, 0.5515, 0.8483], ["Tm", 0.7609, 0.0598, 0.7212], ["Tm", 0.4021, 0.9002, 0.733], ["Tm", 0.3419, 0.3556, 0.6674], ["O", 0.3785, 0.5904, 0.7965], ["O", 0.3448, 0.6651, 0.6415], ["Tm", 0.8406, 0.5048, 0.6692], ["O", 0.469, 0.7479, 0.9214], ["O", 0.8398, 0.1839, 0.9633], ["Si", 0.046, 0.7627, 0.7234], ["O", 0.8054, 0.8151, 0.9087], ["O", 0.6109, 0.3555, 0.8974], ["Tm", 0.1417, 0.1161, 0.8216], ["O", 0.1565, 0.8067, 0.6426], ["O", 0.0935, 0.2703, 0.7993], ["O", 0.7474, 0.5376, 0.8045], ["O", 0.7083, 0.2352, 0.8588], ["O", 0.1563, 0.8601, 0.9012], ["Tm", 0.3996, 0.2792, 0.7366], ["Si", 0.7759, 0.5983, 0.8394], ["Tm", 0.9809, 0.8145, 0.9354], ["O", 0.635, 0.9097, 0.8332], ["Tm", 0.6477, 0.1702, 0.6649], ["O", 0.8355, 0.6752, 0.6437], ["O", 0.671, 0.7198, 0.7759], ["O", 0.5552, 0.0103, 0.6996], ["O", 0.7499, 0.5122, 0.745], ["O", 0.7903, 0.3385, 0.7785], ["Si", 0.2953, 0.0118, 0.8893], ["O", 0.6705, 0.8408, 0.9641], ["Si", 0.7584, 0.3783, 0.8799], ["O", 0.8111, 0.1538, 0.6403], ["Si", 0.0507, 0.1971, 0.7663], ["N", 0.055, 0.7523, 0.7608], ["O", 0.6667, 0.3492, 0.6413], ["Tm", 0.5458, 0.0005, 0.863], ["N", 0.9976, 0.4849, 0.645], ["Tm", 0.4944, 0.4859, 0.8059], ["O", 0.6742, 0.8224, 0.7019], ["O", 0.527, 0.3383, 0.7772], ["Si", 0.1754, 0.8078, 0.7902], ["Tm", 0.6094, 0.6611, 0.935], ["O", 0.4987, 0.4985, 0.9648], ["O", 0.1646, 0.836, 0.9641], ["Tm", 0.9084, 0.8104, 0.7855], ["Tm", 0.1062, 0.6404, 0.8639], ["O", 0.0269, 0.0022, 0.6407], ["O", 0.931, 0.2163, 0.7493], ["N", 0.1748, 0.3618, 0.9626], ["N", 0.8171, 0.2966, 0.6977], ["Tm", 0.0206, 0.3945, 0.9373], ["O", 0.3026, 0.1622, 0.9016], ["O", 0.8125, 0.6702, 0.9632], ["O", 0.9941, 0.0297, 0.7762], ["N", 0.855, 0.5446, 0.8637], ["Tm", 0.3253, 0.824, 0.9377], ["Tm", 0.2871, 0.0071, 0.6654], ["O", 0.382, 0.1998, 0.6952], ["O", 0.6736, 0.3376, 0.9656], ["O", 0.1938, 0.5975, 0.9107], ["O", 0.9307, 0.0798, 0.6932], ["Tm", 0.8164, 0.019, 0.9327], ["Tm", 0.1761, 0.1979, 0.938], ["O", 0.2031, 0.8865, 0.7091], ["O", 0.3435, 0.0272, 0.8559], ["O", 0.4917, 0.0054, 0.9638]]}, "structure_after_r2scan": {"lattice_angstrom": [[9.228, 5.328, 0.0], [-9.228, 5.328, 0.0], [0.0, 0.0, 45.323]], "sites_fractional": [["Si", 0.9993, 0.4928, 0.6062], ["Si", 0.1608, 0.821, 0.605], ["Si", 0.0086, 0.9996, 0.6046], ["Si", 0.1654, 0.3287, 0.603], ["Si", 0.3368, 0.6636, 0.6042], ["Si", 0.3336, 0.1704, 0.6026], ["Si", 0.5017, 0.5015, 0.6045], ["Si", 0.6725, 0.8341, 0.6041], ["Si", 0.4908, 0.994, 0.6068], ["Si", 0.666, 0.335, 0.6042], ["Si", 0.8336, 0.6665, 0.6058], ["Si", 0.8237, 0.1601, 0.6046], ["C", 0.1673, 0.6604, 0.5911], ["C", 0.3267, 0.9958, 0.5917], ["C", 0.1673, 0.1656, 0.5891], ["C", 0.3333, 0.4975, 0.5904], ["C", 0.5025, 0.8331, 0.5915], ["C", 0.5015, 0.3352, 0.5901], ["C", 0.6683, 0.6661, 0.5909], ["C", 0.838, 0.0002, 0.5912], ["C", 0.6594, 0.1634, 0.5912], ["C", 0.8352, 0.5002, 0.5916], ["C", 0.9994, 0.8288, 0.5909], ["C", 0.9958, 0.3271, 0.5911], ["Si", 0.1665, 0.6652, 0.5494], ["Si", 0.3319, 0.9989, 0.5495], ["Si", 0.1663, 0.1661, 0.5484], ["Si", 0.3334, 0.4997, 0.549], ["Si", 0.5006, 0.8337, 0.5495], ["Si", 0.5005, 0.3339, 0.5488], ["Si", 0.6671, 0.6664, 0.5493], ["Si", 0.8347, 0.0003, 0.5494], ["Si", 0.6648, 0.1658, 0.5495], ["Si", 0.8341, 0.5004, 0.5496], ["Si", 0.9997, 0.8322, 0.5493], ["Si", 0.9989, 0.3322, 0.5494], ["C", 0.1667, 0.5, 0.5353], ["C", 0.3333, 0.8333, 0.5353], ["C", 0.1667, 1.0, 0.5353], ["C", 0.3333, 0.3333, 0.5353], ["C", 0.5, 0.6667, 0.5353], ["C", 0.5, 0.1667, 0.5353], ["C", 0.6667, 0.5, 0.5353], ["C", 0.8333, 0.8333, 0.5353], ["C", 0.6667, 1.0, 0.5353], ["C", 0.8333, 0.3333, 0.5353], ["C", 0.0, 0.6667, 0.5353], ["C", 0.0, 0.1667, 0.5353], ["Si", 0.1667, 0.5, 0.4935], ["Si", 0.3333, 0.8333, 0.4935], ["Si", 0.1667, 1.0, 0.4935], ["Si", 0.3333, 0.3333, 0.4935], ["Si", 0.5, 0.6667, 0.4935], ["Si", 0.5, 0.1667, 0.4935], ["Si", 0.6667, 0.5, 0.4935], ["Si", 0.8333, 0.8333, 0.4935], ["Si", 0.6667, 1.0, 0.4935], ["Si", 0.8333, 0.3333, 0.4935], ["Si", 0.0, 0.6667, 0.4935], ["Si", 0.0, 0.1667, 0.4935], ["C", 0.1667, 0.6667, 0.4796], ["C", 0.3333, 0.0, 0.4796], ["C", 0.1667, 0.1667, 0.4796], ["C", 0.3333, 0.5, 0.4796], ["C", 0.5, 0.8333, 0.4796], ["C", 0.5, 0.3333, 0.4796], ["C", 0.6667, 0.6667, 0.4796], ["C", 0.8333, 0.0, 0.4796], ["C", 0.6667, 0.1667, 0.4796], ["C", 0.8333, 0.5, 0.4796], ["C", 0.0, 0.8333, 0.4796], ["C", 0.0, 0.3333, 0.4796], ["Si", 0.1667, 0.6667, 0.438], ["Si", 0.3333, 0.0, 0.438], ["Si", 0.1667, 0.1667, 0.438], ["Si", 0.3333, 0.5, 0.438], ["Si", 0.5, 0.8333, 0.438], ["Si", 0.5, 0.3333, 0.438], ["Si", 0.6667, 0.6667, 0.438], ["Si", 0.8333, 0.0, 0.438], ["Si", 0.6667, 0.1667, 0.438], ["Si", 0.8333, 0.5, 0.438], ["Si", 0.0, 0.8333, 0.438], ["Si", 0.0, 0.3333, 0.438], ["C", 1.0, 0.5, 0.4242], ["C", 0.1667, 0.8333, 0.4242], ["C", 0.0, 0.0, 0.4242], ["C", 0.1667, 0.3333, 0.4242], ["C", 0.3333, 0.6667, 0.4242], ["C", 0.3333, 0.1667, 0.4242], ["C", 0.5, 0.5, 0.4242], ["C", 0.6667, 0.8333, 0.4242], ["C", 0.5, 1.0, 0.4242], ["C", 0.6667, 0.3333, 0.4242], ["C", 0.8333, 0.6667, 0.4242], ["C", 0.8333, 0.1667, 0.4242], ["Si", 1.0, 0.5, 0.3824], ["Si", 0.1667, 0.8333, 0.3824], ["Si", 0.0, 0.0, 0.3824], ["Si", 0.1667, 0.3333, 0.3824], ["Si", 0.3333, 0.6667, 0.3824], ["Si", 0.3333, 0.1667, 0.3824], ["Si", 0.5, 0.5, 0.3824], ["Si", 0.6667, 0.8333, 0.3824], ["Si", 0.5, 1.0, 0.3824], ["Si", 0.6667, 0.3333, 0.3824], ["Si", 0.8333, 0.6667, 0.3824], ["Si", 0.8333, 0.1667, 0.3824], ["C", 0.1667, 0.6667, 0.3685], ["C", 0.3333, 0.0, 0.3685], ["C", 0.1667, 0.1667, 0.3685], ["C", 0.3333, 0.5, 0.3685], ["C", 0.5, 0.8333, 0.3685], ["C", 0.5, 0.3333, 0.3685], ["C", 0.6667, 0.6667, 0.3685], ["C", 0.8333, 0.0, 0.3685], ["C", 0.6667, 0.1667, 0.3685], ["C", 0.8333, 0.5, 0.3685], ["C", 0.0, 0.8333, 0.3685], ["C", 0.0, 0.3333, 0.3685], ["H", 0.1667, 0.6667, 0.3449], ["H", 0.3333, 0.0, 0.3449], ["H", 0.1667, 0.1667, 0.3449], ["H", 0.3333, 0.5, 0.3449], ["H", 0.5, 0.8333, 0.3449], ["H", 0.5, 0.3333, 0.3449], ["H", 0.6667, 0.6667, 0.3449], ["H", 0.8333, 0.0, 0.3449], ["H", 0.6667, 0.1667, 0.3449], ["H", 0.8333, 0.5, 0.3449], ["H", 0.0, 0.8333, 0.3449], ["H", 0.0, 0.3333, 0.3449], ["Si", 0.9983, 0.5056, 0.0003], ["Si", 0.167, 0.8366, 0.0003], ["Si", 0.0011, 0.0016, 0.9968], ["Si", 0.1664, 0.3397, 0.9984], ["Si", 0.3333, 0.6651, 0.0085], ["Si", 0.3362, 0.1702, 0.0002], ["Si", 0.4999, 0.4982, 0.0003], ["Si", 0.6698, 0.8351, 0.9998], ["Si", 0.499, 0.0035, 0.9996], ["Si", 0.6698, 0.3366, 0.0004], ["Si", 0.8275, 0.6647, 0.9993], ["Si", 0.8344, 0.1713, 0.9989], ["C", 0.1682, 0.6702, 0.0144], ["C", 0.3332, 0.0017, 0.0139], ["C", 0.167, 0.169, 0.0124], ["C", 0.3345, 0.4999, 0.0149], ["C", 0.5011, 0.8358, 0.013], ["C", 0.5014, 0.3342, 0.0144], ["C", 0.6648, 0.6677, 0.0141], ["C", 0.8352, 0.0032, 0.0126], ["C", 0.6664, 0.1666, 0.0136], ["C", 0.8328, 0.5034, 0.0144], ["C", 0.9982, 0.8332, 0.0126], ["C", 0.9991, 0.3375, 0.0136], ["Si", 0.1662, 0.6669, 0.0566], ["Si", 0.3333, 0.001, 0.0555], ["Si", 0.1659, 0.1665, 0.0546], ["Si", 0.3333, 0.4989, 0.0566], ["Si", 0.5008, 0.8343, 0.0563], ["Si", 0.5004, 0.3334, 0.0556], ["Si", 0.667, 0.6667, 0.0554], ["Si", 0.8347, 0.0008, 0.0547], ["Si", 0.6666, 0.1668, 0.0552], ["Si", 0.8327, 0.5002, 0.0556], ["Si", 0.9994, 0.8338, 0.0548], ["Si", 0.999, 0.3332, 0.0551], ["C", 0.1667, 0.5, 0.0693], ["C", 0.3333, 0.8333, 0.0693], ["C", 0.1667, 1.0, 0.0693], ["C", 0.3333, 0.3333, 0.0693], ["C", 0.5, 0.6667, 0.0693], ["C", 0.5, 0.1667, 0.0693], ["C", 0.6667, 0.5, 0.0693], ["C", 0.8333, 0.8333, 0.0693], ["C", 0.6667, 1.0, 0.0693], ["C", 0.8333, 0.3333, 0.0693], ["C", 0.0, 0.6667, 0.0693], ["C", 0.0, 0.1667, 0.0693], ["Si", 0.1667, 0.5, 0.1111], ["Si", 0.3333, 0.8333, 0.1111], ["Si", 0.1667, 1.0, 0.1111], ["Si", 0.3333, 0.3333, 0.1111], ["Si", 0.5, 0.6667, 0.1111], ["Si", 0.5, 0.1667, 0.1111], ["Si", 0.6667, 0.5, 0.1111], ["Si", 0.8333, 0.8333, 0.1111], ["Si", 0.6667, 1.0, 0.1111], ["Si", 0.8333, 0.3333, 0.1111], ["Si", 0.0, 0.6667, 0.1111], ["Si", 0.0, 0.1667, 0.1111], ["C", 0.1667, 0.6667, 0.125], ["C", 0.3333, 0.0, 0.125], ["C", 0.1667, 0.1667, 0.125], ["C", 0.3333, 0.5, 0.125], ["C", 0.5, 0.8333, 0.125], ["C", 0.5, 0.3333, 0.125], ["C", 0.6667, 0.6667, 0.125], ["C", 0.8333, 0.0, 0.125], ["C", 0.6667, 0.1667, 0.125], ["C", 0.8333, 0.5, 0.125], ["C", 0.0, 0.8333, 0.125], ["C", 0.0, 0.3333, 0.125], ["Si", 0.1667, 0.6667, 0.1667], ["Si", 0.3333, 0.0, 0.1667], ["Si", 0.1667, 0.1667, 0.1667], ["Si", 0.3333, 0.5, 0.1667], ["Si", 0.5, 0.8333, 0.1667], ["Si", 0.5, 0.3333, 0.1667], ["Si", 0.6667, 0.6667, 0.1667], ["Si", 0.8333, 0.0, 0.1667], ["Si", 0.6667, 0.1667, 0.1667], ["Si", 0.8333, 0.5, 0.1667], ["Si", 0.0, 0.8333, 0.1667], ["Si", 0.0, 0.3333, 0.1667], ["C", 1.0, 0.5, 0.1804], ["C", 0.1667, 0.8333, 0.1804], ["C", 0.0, 0.0, 0.1804], ["C", 0.1667, 0.3333, 0.1804], ["C", 0.3333, 0.6667, 0.1804], ["C", 0.3333, 0.1667, 0.1804], ["C", 0.5, 0.5, 0.1804], ["C", 0.6667, 0.8333, 0.1804], ["C", 0.5, 1.0, 0.1804], ["C", 0.6667, 0.3333, 0.1804], ["C", 0.8333, 0.6667, 0.1804], ["C", 0.8333, 0.1667, 0.1804], ["Si", 1.0, 0.5, 0.2222], ["Si", 0.1667, 0.8333, 0.2222], ["Si", 0.0, 0.0, 0.2222], ["Si", 0.1667, 0.3333, 0.2222], ["Si", 0.3333, 0.6667, 0.2222], ["Si", 0.3333, 0.1667, 0.2222], ["Si", 0.5, 0.5, 0.2222], ["Si", 0.6667, 0.8333, 0.2222], ["Si", 0.5, 1.0, 0.2222], ["Si", 0.6667, 0.3333, 0.2222], ["Si", 0.8333, 0.6667, 0.2222], ["Si", 0.8333, 0.1667, 0.2222], ["C", 0.1667, 0.6667, 0.2361], ["C", 0.3333, 0.0, 0.2361], ["C", 0.1667, 0.1667, 0.2361], ["C", 0.3333, 0.5, 0.2361], ["C", 0.5, 0.8333, 0.2361], ["C", 0.5, 0.3333, 0.2361], ["C", 0.6667, 0.6667, 0.2361], ["C", 0.8333, 0.0, 0.2361], ["C", 0.6667, 0.1667, 0.2361], ["C", 0.8333, 0.5, 0.2361], ["C", 0.0, 0.8333, 0.2361], ["C", 0.0, 0.3333, 0.2361], ["H", 0.1667, 0.6667, 0.2597], ["H", 0.3333, 0.0, 0.2597], ["H", 0.1667, 0.1667, 0.2597], ["H", 0.3333, 0.5, 0.2597], ["H", 0.5, 0.8333, 0.2597], ["H", 0.5, 0.3333, 0.2597], ["H", 0.6667, 0.6667, 0.2597], ["H", 0.8333, 0.0, 0.2597], ["H", 0.6667, 0.1667, 0.2597], ["H", 0.8333, 0.5, 0.2597], ["H", 0.0, 0.8333, 0.2597], ["H", 0.0, 0.3333, 0.2597], ["O", 0.3456, 0.8433, 0.781], ["O", 0.8719, 0.3509, 0.9007], ["O", 0.0145, 0.6029, 0.705], ["Tm", 0.9811, 0.2662, 0.6685], ["O", 0.355, 0.7066, 0.7072], ["O", 0.6889, 0.8401, 0.6403], ["O", 0.4686, 0.4713, 0.7165], ["N", 0.0024, 0.9976, 0.9584], ["N", 0.4661, 0.9806, 0.6445], ["O", 0.132, 0.6637, 0.8156], ["Tm", 0.9291, 0.2181, 0.8692], ["Tm", 0.9204, 0.4081, 0.7378], ["O", 0.1859, 0.4281, 0.6905], ["O", 0.5012, 0.5054, 0.6406], ["Tm", 0.6765, 0.6568, 0.7288], ["O", 0.8652, 0.7572, 0.8317], ["Si", 0.7029, 0.4045, 0.7752], ["Tm", 0.8639, 0.8706, 0.6703], ["O", 0.3359, 0.1876, 0.6388], ["O", 0.3465, 0.3004, 0.8322], ["O", 0.9076, 0.7696, 0.7137], ["O", 0.5991, 0.9244, 0.7537], ["Tm", 0.7875, 0.8684, 0.862], ["O", 0.3648, 0.728, 0.8686], ["Tm", 0.5239, 0.8244, 0.6685], ["Tm", 0.2848, 0.5028, 0.73], ["O", 0.0135, 0.1965, 0.9109], ["O", 0.7309, 0.0083, 0.888], ["O", 0.4043, 0.5072, 0.8959], ["Tm", 0.5401, 0.8052, 0.7913], ["O", 0.0067, 0.533, 0.9653], ["O", 0.9817, 0.0581, 0.851], ["Tm", 0.1578, 0.4756, 0.8033], ["O", 0.4389, 0.005, 0.9055], ["O", 0.3473, 0.1714, 0.9637], ["Tm", 0.1816, 0.6297, 0.6702], ["O", 0.1292, 0.4967, 0.7583], ["O", 0.0844, 0.4244, 0.8499], ["O", 0.1436, 0.9093, 0.8048], ["Tm", 0.5238, 0.1966, 0.9372], ["O", 0.1682, 0.3199, 0.6389], ["Si", 0.3548, 0.6293, 0.897], ["O", 0.216, 0.2551, 0.7453], ["Tm", 0.4407, 0.3555, 0.8736], ["O", 0.6114, 0.5425, 0.8476], ["Tm", 0.7647, 0.0502, 0.7207], ["Tm", 0.4019, 0.8871, 0.7326], ["Tm", 0.3455, 0.3581, 0.6666], ["O", 0.3818, 0.573, 0.7926], ["O", 0.3479, 0.6633, 0.6408], ["Tm", 0.8427, 0.5035, 0.6681], ["O", 0.4629, 0.7366, 0.923], ["O", 0.8384, 0.1784, 0.9625], ["Si", 0.0491, 0.7528, 0.723], ["O", 0.809, 0.8064, 0.9087], ["O", 0.6138, 0.341, 0.8961], ["Tm", 0.1506, 0.101, 0.8213], ["O", 0.1545, 0.7975, 0.6417], ["O", 0.1108, 0.2561, 0.7968], ["O", 0.7454, 0.5196, 0.8035], ["O", 0.71, 0.2204, 0.8569], ["O", 0.1641, 0.8553, 0.9013], ["Tm", 0.4144, 0.2695, 0.7336], ["Si", 0.778, 0.584, 0.8382], ["Tm", 0.9832, 0.807, 0.9362], ["O", 0.6363, 0.8914, 0.833], ["Tm", 0.6208, 0.1726, 0.6697], ["O", 0.837, 0.6728, 0.6427], ["O", 0.672, 0.7043, 0.7746], ["O", 0.5581, 0.9975, 0.7005], ["O", 0.745, 0.4963, 0.7444], ["O", 0.7839, 0.3161, 0.7766], ["Si", 0.3002, 0.0071, 0.8883], ["O", 0.6702, 0.8362, 0.9636], ["Si", 0.7593, 0.3623, 0.8783], ["O", 0.7975, 0.1506, 0.6404], ["Si", 0.061, 0.1818, 0.764], ["N", 0.0607, 0.7375, 0.76], ["O", 0.6686, 0.349, 0.6407], ["Tm", 0.5494, 0.9872, 0.862], ["N", 0.9978, 0.4808, 0.6442], ["Tm", 0.4974, 0.4717, 0.8048], ["O", 0.6772, 0.813, 0.7007], ["O", 0.5238, 0.3203, 0.7764], ["Si", 0.1777, 0.7899, 0.7899], ["Tm", 0.6119, 0.6541, 0.9354], ["O", 0.4956, 0.4932, 0.9648], ["O", 0.1693, 0.8319, 0.964], ["Tm", 0.9106, 0.7948, 0.7839], ["Tm", 0.1046, 0.6192, 0.8632], ["O", 0.0338, 0.9975, 0.6403], ["O", 0.9421, 0.2076, 0.7482], ["N", 0.1767, 0.3605, 0.962], ["N", 0.8168, 0.2891, 0.6976], ["Tm", 0.0161, 0.3849, 0.9373], ["O", 0.3065, 0.1553, 0.9012], ["O", 0.8103, 0.6644, 0.9631], ["O", 0.9996, 0.0133, 0.7734], ["N", 0.8567, 0.5272, 0.8618], ["Tm", 0.3227, 0.8226, 0.9352], ["Tm", 0.275, 0.9987, 0.6634], ["O", 0.4236, 0.1893, 0.693], ["O", 0.6758, 0.3363, 0.965], ["O", 0.1906, 0.5832, 0.9094], ["O", 0.9305, 0.0716, 0.6916], ["Tm", 0.8195, 0.0118, 0.9325], ["Tm", 0.1817, 0.1953, 0.9382], ["O", 0.2031, 0.8802, 0.7083], ["O", 0.343, 0.0208, 0.8545], ["O", 0.4882, 0.9978, 0.9631]]}, "definitions": "The barrier for holes is the channel's valence edge less the insulator's, and that for electrons is the insulator's conduction edge less the channel's. By our own rule, the glass's valence edge passes over one filled level for every 20 anions, which in oxides usually puts it 0.2 to 0.7 eV under the highest, and with nitrogen can put it further. Its conduction edge passes over up to as many empty levels that are spread over fewer than ten atoms.", "run_times": ["r²SCAN and HSE06 on the channel's crystal in our DFT code (8 atoms): 8 s on 16 vCPUs (Intel Xeon).", "melt, quench and vibrations of the glass with PET-MAD, 6 runs (101 atoms): 1,904 to 4,899 s each on 4 vCPUs (AMD EPYC).", "r²SCAN relaxation of the glass in our DFT code, 6 runs (101 atoms): 427 to 853 s each on 16 vCPUs (Intel Xeon).", "levels of the glass in our DFT code, once with HSE06 and twice with dielectric-dependent PBE0, 6 runs (101 atoms): 303 to 418 s each on 16 vCPUs (Intel Xeon).", "melt and quench of the insulator on the channel with PET-MAD, 10 runs (278 atoms): 1,400 to 1,876 s each on 16 vCPUs (AMD EPYC).", "r²SCAN relaxation of the stack in our DFT code, 10 runs (374 atoms): 237 to 571 s each on 16 vCPUs (Intel Xeon)."]}